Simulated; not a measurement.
{"formula": "MnRh2Te4", "space_group": "Fd-3m", "property": "orbital make-up of the electronic states", "method": {"name": "r²SCAN+rVV10, with Löwdin's projections of the states", "program": "our DFT code", "known_error": "In our tests on 61 crystals, our DFT code and VASP agreed within 0.05 eV on a centre and 1 point on a share nine times in ten, but another choice of orbitals often changes a share by 10 to 60% of itself, and typically moves a centre by 0.1 eV, or by 0.3 for an early metal's d and 0.7 for a metal's p."}, "notes": ["Our DFT code projects the states on free atoms' orbitals, made orthogonal by Löwdin's method, and our own script averages over energy, so counts and shares are approximate.", "A shell's centre is the mean energy of the middle 80% of its filled states, over all its element's atoms, and its marks are the means around their 10% and 90% points. Its count includes its share of the bonds, so a formally empty shell has one too.", "Energies are from the valence-band top, and states are counted down to −12 eV, or −17 for Te 5s and Te 5p. A shell may have gaps between its marks, so its centre is a mean and needn't be a level. Weight in a distant band can pull a mark far out, and the centre too.", "The shares of the highest filled and the lowest empty state are means over any states that are degenerate with them. Those within 0.3 eV can differ, since a flatter band nearby can outweigh that state.", "The rest of the states lies in shells that aren't named, such as most elements' outer s, or in no orbital, as between the atoms. Most metals' empty p shells aren't projected on, so their neighbours' counts and shares take in part of that weight.", "These states are calculated without spin–orbit coupling, which would split Te 5p.", "The remaining notes are on the crystal's structure and ground state.", "Without a U, the gap in r²SCAN+rVV10 of a compound with moments on an open d shell can be several times too narrow.", "With spin–orbit coupling a gap in r²SCAN+rVV10 is usually too narrow, so it needn't be nearer the real one than the gap without.", "r²SCAN+rVV10 can choose the wrong magnetic order, or give one to a crystal that really has none."], "structure": {"origin_choice": 2, "cell": {"a": 11.204}, "sites": [["Mn", "8a", 0.125, 0.125, 0.125], ["Rh", "16d", 0.5, 0.5, 0.5], ["Te", "32e", 0.2634, 0.2634, 0.2634]], "relaxed_in": "r²SCAN+rVV10", "starting_structure": "a calculated one from the Alexandria database"}, "values": {"filled_shells": {"Mn 3d": {"electrons_per_atom": 5.5, "centre_eV": -3.21, "lower_mark_eV": -4.4, "upper_mark_eV": -1.4}, "Rh 4d": {"electrons_per_atom": 8.3, "centre_eV": -2.5, "lower_mark_eV": -4.6, "upper_mark_eV": -1.0}, "Te 5s": {"electrons_per_atom": 1.8, "centre_eV": -11.44, "lower_mark_eV": -12.4, "upper_mark_eV": -8.8}, "Te 5p": {"electrons_per_atom": 4.3, "centre_eV": -3.16, "lower_mark_eV": -5.2, "upper_mark_eV": -0.6}}, "shares_within_0.3_eV_of_the_valence_band_top_percent": {"Te 5p": 60, "Rh 4d": 22, "Mn 3d": 13, "Te 5s": 1, "the rest": 3}, "shares_within_0.3_eV_of_the_conduction_band_bottom_percent": {"Rh 4d": 36, "Te 5p": 36, "Mn 3d": 13, "Te 5s": 4, "the rest": 11}, "shares_of_the_highest_filled_state_percent": {"Te 5p": 63, "Mn 3d": 20, "Rh 4d": 12, "Te 5s": 1, "the rest": 4}, "shares_of_the_lowest_empty_state_percent": {"Rh 4d": 40, "Te 5p": 33, "Mn 3d": 11, "Te 5s": 5, "the rest": 11}}, "ground_state": {"method": "r²SCAN+rVV10", "program": "our DFT code", "energy_above_hull_meV_per_atom": 43, "magnetic_order": "antiferromagnetic"}, "run_times": {"this_property": ["Our DFT code, r²SCAN+rVV10 single point with density of states (14 atoms, 5×5×5 k-mesh, 9×9×9 k-mesh for the density of states, spin-polarised): 3.0 min on 16 vCPUs (Intel Xeon)."]}}